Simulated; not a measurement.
{"property": "core-level binding energies and their shifts (XPS)", "surface": "α-cristobalite SiO₂(101) with 2.4 OSiMe₃ and 2.4 OH per nm²", "species": "Cl2 (chlorine), after a reaction on the surface. It is split into CH3Cl (with CH3 from the slab, with no bond to the surface) and Cl (bonded to the surface's Si). Within the adsorbate 1 Cl–Cl bond opened. Within the slab 1 Si–C bond opened.", "structure_from": "r²SCAN+rVV10 in our DFT code relaxed it, after a search with a learned potential. That search was for the whole adsorbate and met this product on the way, so other products may lie lower, and the barrier to it wasn't calculated. In that functional it lies at -2.67 eV from the clean slab and the free adsorbate.", "series": ["Core levels of the products of the adsorption of chlorinating gases on α-cristobalite SiO₂(101) with 2.4 OSiMe₃ and 2.4 OH per nm², changing the gas", "Core levels of the products of the adsorption of Cl2 on the metals, nitrides and oxides that meet in selective deposition, changing the surface", "Core levels of the products of the adsorption of Cl2 on α-cristobalite SiO₂(101), changing how the surface is ended"], "slab": "The slab was cut from the bulk crystal, with two sheets of tetrahedra. Its lowest layers are held at the bulk's places, and their cut bonds are capped with H. Its top was annealed with the learned potential PET-MAD-S 1.6, and r²SCAN+rVV10 then chose among several forms. SiMe₃ took the place of H in half of the silanols. Here its cell has 64 O, 36 Si, 48 H, 12 C and 2 Cl in all, on 1.63 nm², which makes 0.61 of the added species per nm². The groups are crowded, and this is one of several ways to place them.", "definition": "A binding energy is the energy that takes one electron out of that atom's core shell, with the other electrons relaxed and the nuclei held, as in the main line of an X-ray photoelectron spectrum (XPS). It counts from the clean face's vacuum level, with the substrate's own lines held where they are on the clean face, as spectra are aligned in practice. A measured spectrum counts from the sample's Fermi level, and so lies several eV lower, so it's the distances between the lines here, the substrate's included, that compare with one. A shift is this line less the other, so that a positive one is a higher binding energy. Its initial-state part is the change in the depth of the shell's Kohn–Sham level without a hole, and its final-state part is the rest, which is negative where the hole is better screened. Satellites, multiplets and vibrations are left out.", "method": "Plane-wave PAW DFT in VASP 6.6.1, in r²SCAN, HSE06 and PBEsol, all on that one structure, with a cutoff of 450 eV, real-space projectors, Gaussian smearing of 0.05 eV, the Γ point, and the Coulomb kernel cut off across the vacuum. The PAW files are O, Si_GW, H, C and Cl_GW. Each energy is the difference of two self-consistent total energies, with and without the hole (ΔSCF). The hole is spherical and has no spin, and the rest of the core is frozen. The runs have no spin. The electron leaves the slab. Our own classical correction turns the thin slab, with a hole in every cell, into a thick solid with one hole. It treats the hole as a charge in a layered dielectric (after Komsa and Pasquarello, Phys. Rev. Lett. 110, 095505, 2013), whose permittivity is the slab's own answer to a field in r²SCAN. With a hole the bands' fillings are held, with few or no empty bands, so VASP's warnings of too few bands and of their order are expected. The energy is minimised until a step gains under 3 meV, or for at most 16 steps (twice, if those still gain over 30), in PBEsol from the ground state's orbitals, and then in each other functional from the last one's. That aims at the state which grows out of the ground state, though where the hole pulls an empty level down, electrons can drift into it. Charges are Bader's, from critic2, and count the hole's own. They're only a rough guide to a shift, since a hole makes its atom's basin swell, and the border between two atoms of one element moves easily. So a species' gain of Bader electrons overstates what the hole draws from the slab, most of all where its atom is bonded to the surface. A bond here is a distance within about 0.4 Å of the sum of two covalent radii.", "scale": "The calculation gives only differences, so each functional is made to match one measured line of each element, which no shift depends on: Cl 2p3/2 at 207.39 eV in HCl gas (as given by Beach, 1985); Si 2p3/2 at 107.1 eV in SiH4 gas (our estimate from the 107.3 eV that Ozaki et al., 2016 give for Si 2p, which we take for the doublet's centre); C 1s at 290.84 eV in CH4 gas (as given by Wang and Chong, 2025); O 1s at 539.9 eV in H2O gas (as given by Ozaki et al., 2016).", "known_errors": "Our lab check was on OH, water and small molecules on oxides, half of them on TiO₂. r²SCAN missed 14 measured shifts between two lines of one element in one sample by 0.30 eV on average, or 11% of their mean size (HSE06 by 0.31 eV and PBEsol by 0.29 eV), and by 1.1 at most, and had the right sign in 14 of the 14 of 0.2 eV or more. It missed 4 distances between lines of unlike elements by 0.34 eV on average, or 0.16% (HSE06 by 0.26 eV and PBEsol by 0.53 eV), and by 0.5 at most. That met our own marks. It had no case like this one, with such a species on this sort of substrate, so these values' errors may be larger. On the molecules by which we chose the PAW files, r²SCAN's shifts differed on average from those of all-electron PySCF, whose whole core relaxes, by 0.09 eV for Cl (3%; 7 molecules; 0.03 eV in the final-state part alone), 0.18 eV for Si (7%; 6 molecules; 0.11 eV in the final-state part alone), 0.05 eV for C (1%; 10 molecules; 0.03 eV in the final-state part alone) and 0.03 eV for O (2%; 8 molecules; 0.05 eV in the final-state part alone). In tests on a few insulators and semiconductors, a line moved by 0.03 eV on average and 0.16 at most with the holes twice as far apart, at the same coverage (21 holes, in PBEsol); by 0.03 eV on average and 0.10 at most with a thicker slab (9 holes, in PBEsol); by 0.01 eV on average and 0.08 at most with a finer k-mesh (15 holes, in PBEsol); by 0.03 eV on average and 0.13 at most with a cutoff of 600 eV and exact projectors (9 holes, in r²SCAN). Between our thin slabs of one compound, the distance of the substrate's own lines from each other varies by up to about 0.4 eV (0.7 in SrTiO₃). No shift of a surface species from a free molecule was checked against measurements, and such a one also has the error of the face's vacuum level. The lines are for this coverage, and include the field of the species in the other cells. In three PBEsol tests outside metals, a quarter of the coverage moved a line by 0.14 to 0.37 eV, or 14 to 27% of the species' change to the vacuum level. A line also depends on its structure: bonds 0.02 Å shorter moved one molecule's Hf 4f by 0.22 eV.", "substrate": {"about": "Its own lines are of a hole on one atom near the clean slab's middle, which is only 7 Å under its outermost atoms, moved by their initial-state shifts to the mean of that element's atoms there.", "binding_energy_eV": {"Si 2p3/2": {"r²SCAN": 107.84, "HSE06": 107.87, "PBEsol": 107.58}, "O 1s": {"r²SCAN": 537.27, "HSE06": 537.23, "PBEsol": 537.22}}, "electronic_permittivity_in_the_slab's_middle_in_r²SCAN": 2.2, "change_of_the_vacuum_level_from_the_clean_face's_in_r²SCAN_eV": 0.21}, "lines": [{"line": "Cl 2p3/2", "atom": "Cl1", "which_is": "Cl, bonded to Si of the surface", "atoms_like_it_with_itself": 1, "bond_lengths_ang": {"surface Si": [2.07]}, "height_over_the_clean_face's_outermost_heavy_atom_ang": 0.2, "binding_energy_eV": {"r²SCAN": 204.41, "HSE06": 204.38, "PBEsol": 204.38}, "shifts": [{"from": "free Cl2's Cl bonded to Cl", "eV": {"r²SCAN": -3.51, "HSE06": -3.52, "PBEsol": -3.53}, "initial-state_part_in_r²SCAN_eV": -2.32, "final-state_part_in_r²SCAN_eV": -1.19}], "in_r²SCAN": {"bader_charge_without_and_with_the_hole_e": [-0.77, 0.02], "species'_gain_of_bader_electrons_with_the_hole": 0.24, "correction_for_the_hole's_images_already_included_eV": 2.25}}, {"line": "Cl 2p3/2", "atom": "Cl2", "which_is": "Cl, bonded to C of the surface", "atoms_like_it_with_itself": 1, "bond_lengths_ang": {"surface C": [1.79]}, "hydrogen_bonds": ["accepted from O, 2.27 Å from the H"], "height_over_the_clean_face's_outermost_heavy_atom_ang": -1.0, "binding_energy_eV": {"r²SCAN": 205.11, "HSE06": 205.1, "PBEsol": 205.13}, "shifts": [{"from": "free Cl2's Cl bonded to Cl", "eV": {"r²SCAN": -2.81, "HSE06": -2.8, "PBEsol": -2.78}, "initial-state_part_in_r²SCAN_eV": -1.7, "final-state_part_in_r²SCAN_eV": -1.11}], "in_r²SCAN": {"bader_charge_without_and_with_the_hole_e": [-0.3, 0.26], "species'_gain_of_bader_electrons_with_the_hole": 0.44, "correction_for_the_hole's_images_already_included_eV": 2.18}}, {"line": "Si 2p3/2", "atom": "Si3", "which_is": "surface Si bonded to O and 2 C, and to Cl of the species", "atoms_like_it_with_itself": 1, "bond_lengths_ang": {"O": [1.64], "C": [1.84, 1.85], "species Cl": [2.07]}, "height_over_the_clean_face's_outermost_heavy_atom_ang": -1.3, "binding_energy_eV": {"r²SCAN": 106.59, "HSE06": 106.62, "PBEsol": 106.47}, "shifts": [{"from": "the substrate's own line", "eV": {"r²SCAN": -1.26, "HSE06": -1.25, "PBEsol": -1.11}, "initial-state_part_in_r²SCAN_eV": -0.93, "final-state_part_in_r²SCAN_eV": -0.33}], "in_r²SCAN": {"bader_charge_without_and_with_the_hole_e": [2.93, 2.32], "correction_for_the_hole's_images_already_included_eV": 2.18}}, {"line": "C 1s", "atom": "C4", "which_is": "surface C bonded to 3 H, and to Cl of the species", "atoms_like_it_with_itself": 1, "bond_lengths_ang": {"H": [1.08, 1.09, 1.09], "species Cl": [1.79]}, "height_over_the_clean_face's_outermost_heavy_atom_ang": -1.3, "binding_energy_eV": {"r²SCAN": 290.99, "HSE06": 291.0, "PBEsol": 290.88}, "in_r²SCAN": {"bader_charge_without_and_with_the_hole_e": [0.06, -0.93], "correction_for_the_hole's_images_already_included_eV": 2.18}}], "agreement_of_the_functionals": {"shifts_whose_sign_they_agree_on": 3, "shifts_whose_sign_they_disagree_on": 0, "their_mean_span": "0.06 eV, or 2% of the shifts' mean size"}, "clean_face's_top_atoms'_binding_energies_in_r²SCAN_eV": ["C bonded to 3 H and Si, 0.0 Å deep: 289.00", "Si bonded to O and 3 C, 1.4 Å deep: 105.70", "Si bonded to 4 O, 4.9 Å deep: 107.86", "C bonded to 3 H and Si, 0.8 Å deep: 288.84", "C bonded to 3 H and Si, 1.9 Å deep: 288.60", "Si bonded to 4 O, 4.3 Å deep: 107.73"], "structure": {"about": "In Å, with z along the outward normal. The atoms with lines are numbered, and the rest of the species and the slab's nearest atoms follow.", "cell_ang": [[12.857, 0.0, 0.0], [-2.052, 12.692, 0.0], [0.0, 0.0, 23.0]], "atoms": ["Cl1 0.00 0.00 0.00", "Cl2 -2.41 -2.53 -1.13", "Si3 -0.82 1.21 -1.46", "C4 -4.16 -2.70 -1.47", "H -4.46 -1.86 -2.10", "H -4.32 -3.65 -1.98", "H -4.68 -2.67 -0.52", "O -0.60 0.48 -2.92", "C -2.62 1.30 -1.10", "C 0.14 2.79 -1.46", "H -1.12 -2.96 -2.94", "H -3.05 0.30 -1.18", "H 1.19 2.57 -1.69", "H -2.80 1.67 -0.09", "H -3.13 1.95 -1.81", "H -0.23 3.48 -2.22", "H 0.11 3.30 -0.50", "H -5.28 -4.90 -0.02", "H 1.40 -2.48 -0.51", "Si -0.33 0.94 -4.44", "H -7.17 -2.58 -0.95", "H 1.94 0.16 -2.38", "H -2.69 -5.59 -1.12", "H 2.44 -1.76 0.72", "O -0.37 -3.26 -3.47", "H 2.95 0.76 -1.06", "H -2.18 3.92 -0.38", "H -7.02 -1.13 -1.95"]}, "run_times": ["the ground state of a slab in VASP, in PBEsol and then r²SCAN and then HSE06, with its answer to a field (162 atoms): 1,836 s on 16 vCPUs (AMD EPYC).", "a core hole of a slab in VASP, in PBEsol and then r²SCAN and then HSE06, 4 runs (162 atoms): 706 to 1,159 s each on 16 vCPUs (AMD EPYC, Intel Xeon)."]}